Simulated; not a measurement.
{"material": "Sn on GaSb(110)", "family": "semiconductors under one contact", "design": {"semiconductor": "GaSb", "face": "(110)", "contact": "Sn"}, "name": "Sn on GaSb(110)", "semiconductor": "GaSb", "semiconductor_face": "(110)", "contact": "Sn", "contact_structure": "white tin", "contact_space_group": "I4_1/amd", "spin": "none, so any magnetic order is left out", "terminating_element": null, "segregated_element": null, "method": "Periodic cells of alternating semiconductor and contact, each with two interfaces and its own orientation of the contact, which takes the strain. The learned potential PET-MAD chose each cell's endings and arrangement. Our DFT code then relaxed all but the semiconductor's middle in r²SCAN (PAW, 480 eV). A barrier joins r²SCAN's Fermi level to the bulk's HSE06 band edges through the electrostatic potential in that middle, with spin–orbit coupling in the valence edge. It and the interface energy are means of the cell's two interfaces. The interface energy is against the bulk semiconductor and the strained contact, whose strain energy is the learned potential's, at the chemical potentials given, which are in the middle of any range that is left free, and against the pure element for any added atoms. That with no reservoir has each cell at the potentials that favour it least, of those that the two crystals allow. A relaxation has settled once its forces are under 0.12 eV/Å and the next step promises under 0.03 eV, or once they are under 0.35 eV/Å and two steps have gained under 0.03 eV.", "check_against_measurements": {"summary": "The calculated electron barriers were compared with 84 published values, for cleanly laid metals and a few silicides on 16 semiconductors, and their difference between two semiconductors under one contact was 0.42 eV off (root mean square), or 0.38 eV without two partly finished cases. Diamond, SiC, GaN and ZnO were then set aside, as their barriers had been 0.6 to 1.2 eV off in separate checks of changing the contact, and on the other eleven it was 0.30 eV off, against 0.58 eV for predicting none, with barriers that were 0.16 eV too low on average, and nearly 0.4 eV on ZnS, ZnTe and CdTe. The difference between two contacts on one III–V crystal was worse than predicting none, and so was that between two nitrides or other such compounds on Si or Ge. On Ge, counting a later comparison, six of the seven contacts that were calculated under 0.35 eV measure 0.49 to 0.60. The ordered alloys, InAs, GaSb, AlSb, AlP, BP, BAs, BeTe, CdSe, the polar faces of CdS, compound contacts on any of these but Si and Ge, hole barriers, interface energies and the effect of changing the face are unchecked.", "properties": {"electron barrier": {"bar": "missed, with an error in a change of 0.42 eV, against a bar of 0.40 and 1.50 for predicting no change, once two partly finished cases are counted", "least_change_taken_as_resolved": "0.45 eV"}}, "failed": {"a barrier's change between two contacts on one III–V crystal": "an error in a change of 0.22 eV, against a bar of 0.40 and 0.17 for predicting no change", "a barrier's change between two nitrides or other such compounds on Si or Ge": "an error in a change of 0.36 eV, against a bar of 0.40 and 0.26 for predicting no change"}}, "notes": ["every interface is clean and at 0 K; the search lets the outer 3 to 4 Å of each crystal mix, which for a reactive metal can take up most or all of the contact, as that may be only 11 Å thick", "the search is short and can miss the lowest arrangement, and the barriers have no image lowering or band bending", "the k-mesh is shifted to leave out the zone's centre, so states at a band's very edge aren't sampled; a negative barrier means that the Fermi level lies in the band, and its size is rough", "VASP supplied the band edges' small steps from the k-mesh to the true extrema, and the spin–orbit shift"], "caution": "Some of these results are doubtful; see the notes after them.", "electron_barrier_eV": 0.4, "hole_barrier_eV": 0.14, "hse06_band_gap_eV": 0.54, "interface_energy_J_per_m2": 0.35, "interface_energy_with_no_reservoir_J_per_m2": 0.35, "values_are": "means over the cells", "cells_without_a_result": 0, "barrier_standard_error_eV": 0.07, "barrier_standard_error_is": "from the 0.14 eV by which such a contact's cells usually scatter", "chemical_potentials_against_the_elements_eV": {"Ga": -0.23, "Sb": -0.23, "Sn": 0.0}, "cells": [{"contact_face": "(100)", "contact_strains_percent": [4.2, 2.1], "area_angstrom2": 79.8, "formula": "Ga39Sb39Sn36", "electron_barrier_eV": 0.44, "hole_barrier_eV": 0.1, "interface_energy_J_per_m2": 0.37, "k_mesh": [4, 2, 1], "largest_force_eV_per_angstrom": 0.08, "relaxation_settled": true, "thickest_mixed_layer_angstrom": 0.0, "contact_atoms": 36, "contact_atoms_over_3.6_angstrom_from_the_semiconductors": 24, "structure_from_the_learned_potential": {"lattice_angstrom": [[0.0, 6.132, 0.0], [-13.008, 0.0, 0.0], [-4.281, -0.009, 41.822]], "species": ["Sn", "Sn", "Sn", "Sn", "Sn", "Sn", "Sn", "Sn", "Sn", "Sn", "Sn", "Sn", "Sn", "Sn", "Ga", "Ga", "Ga", "Sb", "Sb", "Sb", "Sb", "Sb", "Sb", "Ga", "Ga", "Ga", "Ga", "Sb", "Sb", "Sb", "Ga", "Ga", "Sb", "Sb", "Sb", "Ga", "Ga", "Ga", "Sb", "Sb", "Sb", "Ga", "Ga", "Ga", "Sb", "Sb", "Sb", "Ga", "Ga", "Ga", "Sb", "Sb", "Sb", "Ga", "Ga", "Ga", "Sb", "Sb", "Sb", "Ga", "Ga", "Ga", "Sb", "Sb", "Sb", "Ga", "Ga", "Ga", "Sb", "Sb", "Sb", "Ga", "Ga", "Ga", "Sb", "Sb", "Sb", "Ga", "Ga", "Ga", "Ga", "Ga", "Ga", "Sb", "Sb", "Sb", "Sb", "Sb", "Sb", "Ga", "Ga", "Ga", "Sn", "Sn", "Sn", "Sn", "Sn", "Sn", "Sn", "Sn", "Sn", "Sn", "Sn", "Sn", "Sn", "Sn", "Sn", "Sn", "Sn", "Sn", "Sn", "Sn", "Sn", "Sn"], "cartesian_positions_angstrom": [[-1.642, 5.313, -19.262], [-11.387, 5.31, -19.263], [-4.882, 2.193, -19.229], [-8.099, 2.193, -19.231], [-4.89, 5.178, -19.172], [-8.143, 5.18, -19.17], [-1.624, 2.312, -19.168], [-11.366, 2.312, -19.167], [0.012, 5.882, -16.589], [-6.489, 1.853, -16.514], [-8.615, 6.091, -16.456], [-4.366, 6.083, -16.462], [-10.877, 1.644, -16.377], [-2.109, 1.644, -16.38], [-2.148, 3.054, -14.129], [-10.84, 3.056, -14.128], [-6.495, 3.077, -14.161], [-8.667, 4.576, -14.046], [-4.321, 4.574, -14.046], [0.01, 4.568, -14.059], [-6.495, 1.543, -11.972], [-2.162, 1.544, -11.939], [-10.829, 1.544, -11.938], [-4.327, 6.151, -11.912], [-8.663, 6.152, -11.911], [0.009, 0.024, -11.924], [-6.498, 3.064, -9.784], [-4.333, 4.604, -9.755], [-8.664, 4.605, -9.754], [0.006, 4.608, -9.762], [-2.161, 3.073, -9.763], [-10.834, 3.073, -9.763], [-6.5, 1.542, -7.602], [-2.166, 1.538, -7.595], [-10.836, 1.538, -7.595], [-8.666, 6.136, -7.584], [-4.335, 6.136, -7.584], [0.003, 6.135, -7.587], [0.0, 4.599, -5.42], [-8.672, 4.599, -5.42], [-4.336, 4.599, -5.42], [-10.84, 3.066, -5.42], [-6.504, 3.066, -5.42], [-2.168, 3.066, -5.42], [-10.84, 1.533, -3.252], [-6.504, 1.533, -3.252], [-2.168, 1.533, -3.252], [-8.672, 0.0, -3.252], [-4.336, 0.0, -3.252], [0.0, 0.0, -3.252], [-8.672, 4.599, -1.084], [-4.336, 4.599, -1.084], [0.0, 4.599, -1.084], [-6.504, 3.066, -1.084], [-2.168, 3.066, -1.084], [-10.84, 3.066, -1.084], [-6.504, 1.533, 1.084], [-2.168, 1.533, 1.084], [-10.84, 1.533, 1.084], [-4.336, 0.0, 1.084], [0.0, 0.0, 1.084], [-8.672, 0.0, 1.084], [-4.336, 4.599, 3.252], [0.0, 4.599, 3.252], [-8.672, 4.599, 3.252], [-2.168, 3.066, 3.252], [-10.84, 3.066, 3.252], [-6.504, 3.066, 3.252], [-2.168, 1.533, 5.42], [-10.84, 1.533, 5.42], [-6.504, 1.533, 5.42], [0.0, 0.0, 5.42], [-8.672, 0.0, 5.42], [-4.336, 0.0, 5.42], [-4.339, 4.603, 7.596], [-13.009, 4.597, 7.589], [-8.678, 4.598, 7.59], [-2.172, 3.064, 7.591], [-6.506, 3.064, 7.592], [-10.843, 3.053, 7.605], [-4.341, 0.013, 9.76], [-0.005, 6.14, 9.748], [-8.678, 6.14, 9.747], [-2.17, 1.535, 9.768], [-6.513, 1.535, 9.77], [-10.846, 1.534, 9.796], [-4.344, 4.553, 11.895], [-0.015, 4.558, 11.882], [-8.675, 4.561, 11.882], [-10.848, 3.065, 11.988], [-6.502, 3.042, 11.964], [-2.186, 3.038, 11.964], [-6.46, 1.638, 14.222], [-2.219, 1.621, 14.213], [-12.962, 6.074, 14.295], [-8.72, 6.082, 14.294], [-10.844, 1.844, 14.342], [-4.344, 5.867, 14.426], [-2.657, 2.308, 17.007], [-5.906, 2.294, 17.011], [-12.43, 5.167, 17.006], [-9.185, 5.162, 17.005], [-12.4, 2.182, 17.064], [-9.17, 2.182, 17.06], [-2.676, 5.309, 17.1], [-5.941, 5.292, 17.1], [-10.79, 2.252, 19.822], [-1.093, 2.205, 19.837], [-4.292, 2.163, 19.838], [-7.488, 2.205, 19.821], [-0.964, 5.285, 19.822], [-4.286, 5.243, 19.831], [-7.604, 5.282, 19.84], [-10.787, 5.339, 19.832]]}, "structure_relaxed_in_r2scan": {"lattice_angstrom": [[0.0, 6.132, 0.0], [-13.008, 0.0, 0.0], [-3.702, -0.068, 41.757]], "species": ["Sn", "Sn", "Sn", "Sn", "Sn", "Sn", "Sn", "Sn", "Sn", "Sn", "Sn", "Sn", "Sn", "Sn", "Ga", "Ga", "Ga", "Sb", "Sb", "Sb", "Sb", "Sb", "Sb", "Ga", "Ga", "Ga", "Ga", "Sb", "Sb", "Sb", "Ga", "Ga", "Sb", "Sb", "Sb", "Ga", "Ga", "Ga", "Sb", "Sb", "Sb", "Ga", "Ga", "Ga", "Sb", "Sb", "Sb", "Ga", "Ga", "Ga", "Sb", "Sb", "Sb", "Ga", "Ga", "Ga", "Sb", "Sb", "Sb", "Ga", "Ga", "Ga", "Sb", "Sb", "Sb", "Ga", "Ga", "Ga", "Sb", "Sb", "Sb", "Ga", "Ga", "Ga", "Sb", "Sb", "Sb", "Ga", "Ga", "Ga", "Ga", "Ga", "Ga", "Sb", "Sb", "Sb", "Sb", "Sb", "Sb", "Ga", "Ga", "Ga", "Sn", "Sn", "Sn", "Sn", "Sn", "Sn", "Sn", "Sn", "Sn", "Sn", "Sn", "Sn", "Sn", "Sn", "Sn", "Sn", "Sn", "Sn", "Sn", "Sn", "Sn", "Sn"], "cartesian_positions_angstrom": [[-2.163, 5.463, -18.839], [-11.677, 5.279, -19.159], [-5.286, 2.164, -19.394], [-8.532, 1.789, -19.949], [-5.585, 5.196, -19.254], [-8.543, 4.804, -18.952], [-2.383, 2.576, -18.838], [-11.304, 2.333, -19.04], [0.165, 5.858, -16.512], [-6.275, 1.88, -16.601], [-8.513, 6.244, -16.463], [-4.304, 5.917, -16.59], [-10.839, 1.7, -16.276], [-2.023, 1.53, -16.253], [-2.07, 3.003, -14.05], [-10.71, 3.117, -14.072], [-6.396, 3.055, -14.194], [-8.536, 4.638, -14.084], [-4.22, 4.554, -14.072], [0.082, 4.538, -13.994], [-6.426, 1.551, -11.982], [-2.1, 1.535, -11.87], [-10.736, 1.549, -11.928], [-4.263, 6.144, -11.932], [-8.577, 6.147, -11.908], [0.081, 0.045, -11.903], [-6.445, 3.059, -9.785], [-4.289, 4.607, -9.763], [-8.609, 4.598, -9.757], [0.065, 4.607, -9.754], [-2.115, 3.088, -9.728], [-10.78, 3.067, -9.752], [-6.473, 1.54, -7.599], [-2.137, 1.533, -7.58], [-10.803, 1.534, -7.586], [-8.634, 6.131, -7.588], [-4.31, 6.135, -7.588], [0.036, 6.137, -7.584], [0.0, 4.599, -5.42], [-8.672, 4.599, -5.42], [-4.336, 4.599, -5.42], [-10.84, 3.066, -5.42], [-6.504, 3.066, -5.42], [-2.168, 3.066, -5.42], [-10.84, 1.533, -3.252], [-6.504, 1.533, -3.252], [-2.168, 1.533, -3.252], [-8.672, 0.0, -3.252], [-4.336, 0.0, -3.252], [0.0, 0.0, -3.252], [-8.672, 4.599, -1.084], [-4.336, 4.599, -1.084], [0.0, 4.599, -1.084], [-6.504, 3.066, -1.084], [-2.168, 3.066, -1.084], [-10.84, 3.066, -1.084], [-6.504, 1.533, 1.084], [-2.168, 1.533, 1.084], [-10.84, 1.533, 1.084], [-4.336, 0.0, 1.084], [0.0, 0.0, 1.084], [-8.672, 0.0, 1.084], [-4.336, 4.599, 3.252], [0.0, 4.599, 3.252], [-8.672, 4.599, 3.252], [-2.168, 3.066, 3.252], [-10.84, 3.066, 3.252], [-6.504, 3.066, 3.252], [-2.168, 1.533, 5.42], [-10.84, 1.533, 5.42], [-6.504, 1.533, 5.42], [0.0, 0.0, 5.42], [-8.672, 0.0, 5.42], [-4.336, 0.0, 5.42], [-4.384, 4.601, 7.587], [-13.049, 4.596, 7.578], [-8.712, 4.587, 7.57], [-2.216, 3.076, 7.578], [-6.542, 3.058, 7.603], [-10.885, 3.052, 7.607], [-4.412, 0.012, 9.747], [-0.096, 6.148, 9.725], [-8.723, 6.151, 9.701], [-2.256, 1.545, 9.741], [-6.57, 1.551, 9.8], [-10.909, 1.514, 9.786], [-4.441, 4.618, 11.923], [-0.156, 4.515, 11.815], [-8.753, 4.567, 11.809], [-10.947, 3.099, 11.926], [-6.572, 3.061, 12.012], [-2.348, 2.998, 11.956], [-6.52, 1.751, 14.351], [-2.383, 1.474, 14.134], [-13.016, 6.069, 14.172], [-8.848, 6.18, 14.151], [-10.998, 1.918, 14.302], [-4.536, 5.771, 14.583], [-2.357, 2.761, 16.692], [-5.319, 2.398, 17.057], [-12.553, 5.126, 16.855], [-8.557, 5.001, 16.696], [-12.172, 2.205, 16.993], [-8.64, 2.125, 16.626], [-2.39, 5.724, 17.727], [-5.704, 5.445, 17.416], [-10.428, 2.291, 19.452], [-1.451, 2.173, 19.507], [-4.309, 2.038, 20.635], [-7.214, 2.141, 19.368], [-0.195, 5.271, 19.954], [-4.147, 5.146, 20.159], [-7.358, 5.309, 20.203], [-10.28, 5.402, 19.04]]}}, {"contact_face": "(101)", "contact_strains_percent": [4.2, -2.8], "area_angstrom2": 79.8, "formula": "Ga42Sb42Sn36", "electron_barrier_eV": 0.4, "hole_barrier_eV": 0.13, "interface_energy_J_per_m2": 0.36, "k_mesh": [4, 2, 1], "largest_force_eV_per_angstrom": 0.1, "relaxation_settled": true, "thickest_mixed_layer_angstrom": 0.0, "contact_atoms": 36, "contact_atoms_over_3.6_angstrom_from_the_semiconductors": 24, "structure_from_the_learned_potential": {"lattice_angstrom": [[0.0, 6.132, 0.0], [-13.008, 0.0, 0.0], [-0.068, -0.004, 44.006]], "species": ["Sn", "Sn", "Sn", "Sn", "Sn", "Sn", "Sn", "Sn", "Sn", "Sn", "Sn", "Sn", "Sn", "Sn", "Ga", "Ga", "Ga", "Sb", "Sb", "Sb", "Sb", "Sb", "Sb", "Ga", "Ga", "Ga", "Ga", "Sb", "Sb", "Sb", "Ga", "Ga", "Sb", "Sb", "Sb", "Ga", "Ga", "Ga", "Sb", "Sb", "Sb", "Ga", "Ga", "Ga", "Sb", "Sb", "Sb", "Ga", "Ga", "Ga", "Sb", "Sb", "Sb", "Ga", "Ga", "Ga", "Sb", "Sb", "Sb", "Ga", "Ga", "Ga", "Sb", "Sb", "Sb", "Ga", "Ga", "Ga", "Sb", "Sb", "Sb", "Ga", "Ga", "Ga", "Ga", "Ga", "Ga", "Sb", "Sb", "Sb", "Ga", "Ga", "Sb", "Sb", "Sb", "Ga", "Ga", "Ga", "Ga", "Sb", "Sb", "Sb", "Sb", "Sb", "Sb", "Ga", "Ga", "Ga", "Sn", "Sn", "Sn", "Sn", "Sn", "Sn", "Sn", "Sn", "Sn", "Sn", "Sn", "Sn", "Sn", "Sn", "Sn", "Sn", "Sn", "Sn", "Sn", "Sn", "Sn", "Sn"], "cartesian_positions_angstrom": [[-2.699, 5.347, -19.202], [-5.862, 5.336, -19.213], [-12.414, 2.211, -19.311], [-6.17, 2.359, -19.084], [-9.274, 5.21, -19.236], [-2.415, 2.372, -19.069], [-9.188, 2.21, -19.305], [-12.308, 5.21, -19.234], [-4.329, 5.849, -16.529], [-10.824, 1.844, -16.565], [-8.687, 6.075, -16.514], [-12.966, 6.075, -16.519], [-2.235, 1.608, -16.304], [-6.418, 1.616, -16.31], [-2.154, 3.058, -14.092], [-6.495, 3.06, -14.095], [-10.829, 3.063, -14.199], [0.016, 4.578, -14.081], [-8.665, 4.58, -14.078], [-4.325, 4.552, -14.006], [-10.831, 1.547, -11.991], [-2.145, 1.538, -11.918], [-6.507, 1.539, -11.921], [0.019, 6.141, -11.93], [-8.671, 6.143, -11.929], [-4.326, 0.034, -11.897], [-10.834, 3.057, -9.791], [0.014, 4.604, -9.765], [-8.674, 4.604, -9.764], [-4.33, 4.601, -9.752], [-2.155, 3.073, -9.75], [-6.504, 3.073, -9.752], [-10.836, 1.54, -7.604], [-2.162, 1.532, -7.59], [-6.504, 1.533, -7.59], [-4.333, 6.135, -7.583], [-8.674, 6.132, -7.588], [0.01, 6.132, -7.588], [0.0, 4.599, -5.42], [-8.672, 4.599, -5.42], [-4.336, 4.599, -5.42], [-10.84, 3.066, -5.42], [-6.504, 3.066, -5.42], [-2.168, 3.066, -5.42], [-10.84, 1.533, -3.252], [-6.504, 1.533, -3.252], [-2.168, 1.533, -3.252], [-8.672, 0.0, -3.252], [-4.336, 0.0, -3.252], [0.0, 0.0, -3.252], [-8.672, 4.599, -1.084], [-4.336, 4.599, -1.084], [0.0, 4.599, -1.084], [-6.504, 3.066, -1.084], [-2.168, 3.066, -1.084], [-10.84, 3.066, -1.084], [-6.504, 1.533, 1.084], [-2.168, 1.533, 1.084], [-10.84, 1.533, 1.084], [-4.336, 0.0, 1.084], [0.0, 0.0, 1.084], [-8.672, 0.0, 1.084], [-4.336, 4.599, 3.252], [0.0, 4.599, 3.252], [-8.672, 4.599, 3.252], [-2.168, 3.066, 3.252], [-10.84, 3.066, 3.252], [-6.504, 3.066, 3.252], [-2.168, 1.533, 5.42], [-10.84, 1.533, 5.42], [-6.504, 1.533, 5.42], [0.0, 0.0, 5.42], [-8.672, 0.0, 5.42], [-4.336, 0.0, 5.42], [-10.843, 3.066, 7.585], [-6.502, 3.063, 7.589], [-2.176, 3.063, 7.589], [-8.672, 4.596, 7.589], [-0.006, 4.595, 7.588], [-4.339, 4.602, 7.602], [-8.672, 6.132, 9.752], [-0.011, 6.132, 9.752], [-10.846, 1.529, 9.753], [-6.502, 1.53, 9.764], [-2.181, 1.53, 9.764], [-4.341, 6.116, 9.789], [-10.847, 3.091, 11.9], [-6.504, 3.068, 11.928], [-2.183, 3.068, 11.929], [-0.02, 4.596, 11.92], [-8.667, 4.597, 11.922], [-4.344, 4.604, 11.988], [-10.85, 1.475, 14.01], [-6.51, 1.503, 14.077], [-2.184, 1.504, 14.078], [-4.346, 6.12, 14.193], [-0.013, 6.117, 14.093], [-8.679, 6.114, 14.099], [-12.942, 4.67, 16.307], [-8.746, 4.667, 16.316], [-6.473, 3.0, 16.513], [-2.205, 2.999, 16.516], [-4.34, 4.904, 16.557], [-10.847, 2.78, 16.529], [-2.84, 2.132, 19.228], [-5.964, 5.271, 19.294], [-12.712, 5.411, 19.082], [-5.873, 2.137, 19.23], [-8.987, 5.422, 19.09], [-2.721, 5.271, 19.299], [-9.274, 2.27, 19.206], [-12.441, 2.259, 19.197], [-10.86, 5.268, 21.56], [-1.169, 2.263, 21.849], [-4.349, 5.266, 22.014], [-7.524, 2.258, 21.867], [-7.676, 5.326, 22.139], [-10.853, 2.202, 21.98], [-1.035, 5.331, 22.15], [-4.34, 2.198, 22.483]]}, "structure_relaxed_in_r2scan": {"lattice_angstrom": [[0.0, 6.132, 0.0], [-13.008, 0.0, 0.0], [-0.062, 0.007, 43.872]], "species": ["Sn", "Sn", "Sn", "Sn", "Sn", "Sn", "Sn", "Sn", "Sn", "Sn", "Sn", "Sn", "Sn", "Sn", "Ga", "Ga", "Ga", "Sb", "Sb", "Sb", "Sb", "Sb", "Sb", "Ga", "Ga", "Ga", "Ga", "Sb", "Sb", "Sb", "Ga", "Ga", "Sb", "Sb", "Sb", "Ga", "Ga", "Ga", "Sb", "Sb", "Sb", "Ga", "Ga", "Ga", "Sb", "Sb", "Sb", "Ga", "Ga", "Ga", "Sb", "Sb", "Sb", "Ga", "Ga", "Ga", "Sb", "Sb", "Sb", "Ga", "Ga", "Ga", "Sb", "Sb", "Sb", "Ga", "Ga", "Ga", "Sb", "Sb", "Sb", "Ga", "Ga", "Ga", "Ga", "Ga", "Ga", "Sb", "Sb", "Sb", "Ga", "Ga", "Sb", "Sb", "Sb", "Ga", "Ga", "Ga", "Ga", "Sb", "Sb", "Sb", "Sb", "Sb", "Sb", "Ga", "Ga", "Ga", "Sn", "Sn", "Sn", "Sn", "Sn", "Sn", "Sn", "Sn", "Sn", "Sn", "Sn", "Sn", "Sn", "Sn", "Sn", "Sn", "Sn", "Sn", "Sn", "Sn", "Sn", "Sn"], "cartesian_positions_angstrom": [[-2.696, 5.386, -19.196], [-5.864, 5.368, -19.205], [-12.438, 2.175, -19.399], [-6.235, 2.429, -19.013], [-9.336, 5.135, -19.125], [-2.355, 2.451, -18.991], [-9.172, 2.177, -19.383], [-12.247, 5.133, -19.124], [-4.333, 5.702, -16.542], [-10.834, 1.977, -16.654], [-8.718, 6.164, -16.499], [-12.933, 6.148, -16.503], [-2.307, 1.549, -16.294], [-6.34, 1.569, -16.296], [-2.164, 3.024, -14.095], [-6.5, 3.032, -14.093], [-10.834, 3.102, -14.206], [-0.01, 4.592, -14.089], [-8.653, 4.6, -14.089], [-4.331, 4.518, -13.958], [-10.835, 1.546, -12.013], [-2.141, 1.537, -11.909], [-6.522, 1.537, -11.911], [0.015, 6.136, -11.926], [-8.678, 6.137, -11.924], [-4.331, 0.046, -11.892], [-10.837, 3.048, -9.8], [0.016, 4.598, -9.763], [-8.681, 4.598, -9.762], [-4.333, 4.605, -9.749], [-2.159, 3.076, -9.748], [-6.506, 3.075, -9.75], [-10.838, 1.538, -7.603], [-2.161, 1.533, -7.587], [-6.507, 1.533, -7.587], [-4.334, 6.137, -7.582], [-8.677, 6.13, -7.59], [0.01, 6.13, -7.591], [0.0, 4.599, -5.42], [-8.672, 4.599, -5.42], [-4.336, 4.599, -5.42], [-10.84, 3.066, -5.42], [-6.504, 3.066, -5.42], [-2.168, 3.066, -5.42], [-10.84, 1.533, -3.252], [-6.504, 1.533, -3.252], [-2.168, 1.533, -3.252], [-8.672, 0.0, -3.252], [-4.336, 0.0, -3.252], [0.0, 0.0, -3.252], [-8.672, 4.599, -1.084], [-4.336, 4.599, -1.084], [0.0, 4.599, -1.084], [-6.504, 3.066, -1.084], [-2.168, 3.066, -1.084], [-10.84, 3.066, -1.084], [-6.504, 1.533, 1.084], [-2.168, 1.533, 1.084], [-10.84, 1.533, 1.084], [-4.336, 0.0, 1.084], [0.0, 0.0, 1.084], [-8.672, 0.0, 1.084], [-4.336, 4.599, 3.252], [0.0, 4.599, 3.252], [-8.672, 4.599, 3.252], [-2.168, 3.066, 3.252], [-10.84, 3.066, 3.252], [-6.504, 3.066, 3.252], [-2.168, 1.533, 5.42], [-10.84, 1.533, 5.42], [-6.504, 1.533, 5.42], [0.0, 0.0, 5.42], [-8.672, 0.0, 5.42], [-4.336, 0.0, 5.42], [-10.842, 3.07, 7.585], [-6.499, 3.063, 7.593], [-2.177, 3.063, 7.593], [-8.67, 4.6, 7.59], [-0.006, 4.6, 7.589], [-4.338, 4.605, 7.606], [-8.67, 6.14, 9.755], [-0.009, 6.14, 9.755], [-10.844, 1.539, 9.756], [-6.495, 1.532, 9.767], [-2.183, 1.533, 9.768], [-4.339, 6.113, 9.804], [-10.845, 3.11, 11.902], [-6.498, 3.069, 11.932], [-2.184, 3.068, 11.934], [-0.027, 4.603, 11.919], [-8.654, 4.602, 11.918], [-4.341, 4.613, 12.02], [-10.843, 1.449, 13.97], [-6.524, 1.529, 14.098], [-2.16, 1.529, 14.101], [-4.343, 6.166, 14.218], [-0.004, 6.092, 14.105], [-8.676, 6.091, 14.105], [-12.865, 4.625, 16.308], [-8.826, 4.632, 16.313], [-6.451, 3.087, 16.513], [-2.238, 3.09, 16.515], [-4.347, 5.044, 16.669], [-10.844, 2.643, 16.553], [-2.905, 2.064, 19.134], [-5.987, 5.248, 19.399], [-12.788, 5.501, 19.016], [-5.819, 2.076, 19.147], [-8.927, 5.493, 19.029], [-2.71, 5.24, 19.41], [-9.267, 2.302, 19.202], [-12.443, 2.308, 19.21], [-10.874, 5.229, 21.316], [-1.312, 2.264, 21.701], [-4.35, 5.22, 21.992], [-7.4, 2.264, 21.731], [-7.823, 5.332, 22.168], [-10.848, 2.161, 21.883], [-0.902, 5.332, 22.185], [-4.334, 2.157, 22.596]]}}, {"contact_face": "(110)", "contact_strains_percent": [3.1, -2.7], "area_angstrom2": 106.4, "formula": "Ga52Sb52Sn64", "electron_barrier_eV": 0.32, "hole_barrier_eV": 0.22, "interface_energy_J_per_m2": 0.34, "k_mesh": [4, 2, 1], "largest_force_eV_per_angstrom": 0.051, "relaxation_settled": true, "thickest_mixed_layer_angstrom": 0.0, "contact_atoms": 64, "contact_atoms_over_3.6_angstrom_from_the_semiconductors": 48, "structure_from_the_learned_potential": {"lattice_angstrom": [[8.672, 0.0, 0.0], [0.0, 12.264, 0.0], [-2.419, 5.114, 45.883]], "species": ["Sn", "Sn", "Sn", "Sn", "Sn", "Sn", "Sn", "Sn", "Sn", "Sn", "Sn", "Sn", "Sn", "Sn", "Sn", "Sn", "Ga", "Ga", "Ga", "Ga", "Sb", "Sb", "Sb", "Sb", "Sb", "Sb", "Sb", "Sb", "Ga", "Ga", "Ga", "Ga", "Ga", "Ga", "Ga", "Ga", "Sb", "Sb", "Sb", "Sb", "Sb", "Sb", "Sb", "Sb", "Ga", "Ga", "Ga", "Ga", "Sb", "Sb", "Sb", "Sb", "Ga", "Ga", "Ga", "Ga", "Sb", "Sb", "Sb", "Sb", "Ga", "Ga", "Ga", "Ga", "Sb", "Sb", "Sb", "Sb", "Ga", "Ga", "Ga", "Ga", "Sb", "Sb", "Sb", "Sb", "Ga", "Ga", "Ga", "Ga", "Sb", "Sb", "Sb", "Sb", "Ga", "Ga", "Ga", "Ga", "Ga", "Ga", "Sb", "Sb", "Sb", "Sb", "Ga", "Ga", "Ga", "Ga", "Sb", "Sb", "Ga", "Ga", "Sb", "Sb", "Ga", "Ga", "Sb", "Sb", "Ga", "Ga", "Sb", "Sb", "Sb", "Sb", "Sb", "Sb", "Ga", "Ga", "Ga", "Ga", "Sn", "Sn", "Sn", "Sn", "Sn", "Sn", "Sn", "Sn", "Sn", "Sn", "Sn", "Sn", "Sn", "Sn", "Sn", "Sn", "Sn", "Sn", "Sn", "Sn", "Sn", "Sn", "Sn", "Sn", "Sn", "Sn", "Sn", "Sn", "Sn", "Sn", "Sn", "Sn", "Sn", "Sn", "Sn", "Sn", "Sn", "Sn", "Sn", "Sn", "Sn", "Sn", "Sn", "Sn", "Sn", "Sn", "Sn", "Sn"], "cartesian_positions_angstrom": [[1.935, 7.99, -16.932], [6.272, 7.99, -16.932], [7.734, 5.526, -16.808], [3.398, 5.526, -16.808], [0.596, 11.59, -16.837], [4.932, 11.59, -16.837], [8.701, 2.153, -16.617], [4.365, 2.153, -16.617], [6.566, 2.847, -14.472], [2.23, 2.847, -14.472], [8.729, 4.754, -14.236], [4.393, 4.754, -14.236], [6.506, 9.086, -14.3], [2.17, 9.086, -14.301], [0.016, 10.829, -14.147], [4.352, 10.829, -14.147], [8.686, 6.098, -11.944], [4.35, 6.098, -11.944], [-0.001, 0.028, -11.942], [4.335, 0.028, -11.942], [6.5, 1.54, -11.916], [2.164, 1.54, -11.915], [6.522, 7.61, -11.877], [2.186, 7.61, -11.877], [4.342, 10.745, -9.777], [8.678, 10.745, -9.777], [0.009, 4.599, -9.759], [4.346, 4.599, -9.759], [6.513, 3.079, -9.752], [2.177, 3.079, -9.752], [6.512, 9.219, -9.749], [2.175, 9.219, -9.749], [4.34, 12.261, -7.589], [8.675, 6.135, -7.587], [4.339, 6.135, -7.587], [8.676, 12.261, -7.589], [6.508, 1.531, -7.594], [2.172, 1.53, -7.594], [2.171, 7.669, -7.593], [6.507, 7.669, -7.593], [0.0, 10.731, -5.42], [0.0, 4.599, -5.42], [4.336, 10.731, -5.42], [4.336, 4.599, -5.42], [2.168, 3.066, -5.42], [2.168, 9.198, -5.42], [6.504, 3.066, -5.42], [6.504, 9.198, -5.42], [2.168, 1.533, -3.252], [2.168, 7.665, -3.252], [6.504, 1.533, -3.252], [6.504, 7.665, -3.252], [4.336, 6.132, -3.252], [4.336, 0.0, -3.252], [0.0, 6.132, -3.252], [0.0, 0.0, -3.252], [4.336, 4.599, -1.084], [4.336, 10.731, -1.084], [0.0, 4.599, -1.084], [0.0, 10.731, -1.084], [6.504, 9.198, -1.084], [6.504, 3.066, -1.084], [2.168, 9.198, -1.084], [2.168, 3.066, -1.084], [6.504, 7.665, 1.084], [6.504, 1.533, 1.084], [2.168, 7.665, 1.084], [2.168, 1.533, 1.084], [0.0, 0.0, 1.084], [0.0, 6.132, 1.084], [4.336, 0.0, 1.084], [4.336, 6.132, 1.084], [0.0, 10.731, 3.252], [0.0, 4.599, 3.252], [4.336, 10.731, 3.252], [4.336, 4.599, 3.252], [2.168, 3.066, 3.252], [2.168, 9.198, 3.252], [6.504, 3.066, 3.252], [6.504, 9.198, 3.252], [2.168, 1.533, 5.42], [2.168, 7.665, 5.42], [6.504, 1.533, 5.42], [6.504, 7.665, 5.42], [4.336, 6.132, 5.42], [4.336, 0.0, 5.42], [0.0, 6.132, 5.42], [0.0, 0.0, 5.42], [6.501, 3.068, 7.582], [2.165, 3.068, 7.582], [4.332, 10.729, 7.592], [8.668, 10.728, 7.592], [8.669, 4.6, 7.594], [4.333, 4.6, 7.594], [2.164, 9.193, 7.595], [6.5, 9.193, 7.595], [4.33, 12.26, 9.76], [8.667, 12.26, 9.76], [6.498, 1.533, 9.751], [2.162, 1.533, 9.751], [4.329, 6.127, 9.766], [8.665, 6.127, 9.766], [2.161, 7.659, 9.772], [6.498, 7.659, 9.772], [2.153, 3.091, 11.898], [6.489, 3.091, 11.898], [4.335, 10.71, 11.926], [-0.001, 10.709, 11.926], [2.167, 9.19, 11.946], [6.503, 9.19, 11.946], [8.656, 4.617, 11.955], [4.32, 4.617, 11.955], [2.157, 1.448, 13.996], [6.493, 1.448, 13.996], [2.144, 7.666, 14.128], [6.48, 7.666, 14.128], [8.652, 12.206, 14.108], [4.316, 12.206, 14.108], [-0.014, 6.151, 14.138], [4.322, 6.151, 14.138], [8.626, 10.887, 16.407], [4.29, 10.887, 16.407], [0.066, 4.713, 16.362], [4.402, 4.713, 16.362], [6.557, 2.967, 16.372], [2.221, 2.967, 16.372], [2.122, 8.992, 16.704], [6.458, 8.992, 16.704], [4.233, 8.184, 18.832], [-0.103, 8.185, 18.832], [7.673, 11.53, 19.059], [3.337, 11.53, 19.059], [2.098, 1.874, 18.983], [6.434, 1.874, 18.983], [5.098, 5.428, 19.054], [0.762, 5.428, 19.054], [1.136, 10.414, 20.755], [2.306, 7.619, 21.136], [5.472, 10.414, 20.755], [0.095, 1.52, 21.041], [2.993, 4.272, 20.627], [6.642, 7.619, 21.136], [4.431, 1.52, 21.041], [7.329, 4.272, 20.627], [6.7, 12.577, 22.874], [7.932, 9.786, 23.113], [2.363, 12.577, 22.874], [5.692, 3.689, 23.097], [0.172, 6.485, 22.925], [3.596, 9.785, 23.113], [1.356, 3.689, 23.097], [4.508, 6.485, 22.925], [1.396, 8.78, 24.941], [2.485, 6.0, 25.093], [5.732, 8.78, 24.941], [0.384, 12.247, 25.08], [3.512, 2.776, 25.052], [6.822, 6.0, 25.093], [4.72, 12.247, 25.08], [7.848, 2.776, 25.052], [6.964, 10.968, 26.731], [-0.265, 8.376, 27.442], [2.628, 10.968, 26.731], [5.98, 2.07, 27.348], [0.313, 5.028, 27.081], [4.071, 8.375, 27.441], [1.643, 2.07, 27.348], [4.649, 5.028, 27.081]]}, "structure_relaxed_in_r2scan": {"lattice_angstrom": [[8.672, 0.0, 0.0], [0.0, 12.264, 0.0], [-2.355, 5.11, 45.953]], "species": ["Sn", "Sn", "Sn", "Sn", "Sn", "Sn", "Sn", "Sn", "Sn", "Sn", "Sn", "Sn", "Sn", "Sn", "Sn", "Sn", "Ga", "Ga", "Ga", "Ga", "Sb", "Sb", "Sb", "Sb", "Sb", "Sb", "Sb", "Sb", "Ga", "Ga", "Ga", "Ga", "Ga", "Ga", "Ga", "Ga", "Sb", "Sb", "Sb", "Sb", "Sb", "Sb", "Sb", "Sb", "Ga", "Ga", "Ga", "Ga", "Sb", "Sb", "Sb", "Sb", "Ga", "Ga", "Ga", "Ga", "Sb", "Sb", "Sb", "Sb", "Ga", "Ga", "Ga", "Ga", "Sb", "Sb", "Sb", "Sb", "Ga", "Ga", "Ga", "Ga", "Sb", "Sb", "Sb", "Sb", "Ga", "Ga", "Ga", "Ga", "Sb", "Sb", "Sb", "Sb", "Ga", "Ga", "Ga", "Ga", "Ga", "Ga", "Sb", "Sb", "Sb", "Sb", "Ga", "Ga", "Ga", "Ga", "Sb", "Sb", "Ga", "Ga", "Sb", "Sb", "Ga", "Ga", "Sb", "Sb", "Ga", "Ga", "Sb", "Sb", "Sb", "Sb", "Sb", "Sb", "Ga", "Ga", "Ga", "Ga", "Sn", "Sn", "Sn", "Sn", "Sn", "Sn", "Sn", "Sn", "Sn", "Sn", "Sn", "Sn", "Sn", "Sn", "Sn", "Sn", "Sn", "Sn", "Sn", "Sn", "Sn", "Sn", "Sn", "Sn", "Sn", "Sn", "Sn", "Sn", "Sn", "Sn", "Sn", "Sn", "Sn", "Sn", "Sn", "Sn", "Sn", "Sn", "Sn", "Sn", "Sn", "Sn", "Sn", "Sn", "Sn", "Sn", "Sn", "Sn"], "cartesian_positions_angstrom": [[1.758, 7.894, -16.916], [6.094, 7.894, -16.916], [8.012, 5.751, -16.722], [3.676, 5.751, -16.722], [0.51, 11.582, -16.878], [4.846, 11.582, -16.878], [8.783, 2.177, -16.623], [4.447, 2.177, -16.623], [6.574, 2.829, -14.463], [2.238, 2.829, -14.463], [8.73, 4.7, -14.155], [4.394, 4.7, -14.155], [6.465, 9.06, -14.308], [2.129, 9.06, -14.308], [-0.031, 10.81, -14.169], [4.305, 10.81, -14.169], [8.691, 6.113, -11.914], [4.355, 6.113, -11.914], [-0.016, 0.011, -11.966], [4.32, 0.011, -11.966], [6.49, 1.524, -11.911], [2.153, 1.525, -11.911], [6.524, 7.621, -11.87], [2.187, 7.621, -11.87], [4.342, 10.746, -9.784], [8.678, 10.746, -9.784], [0.004, 4.592, -9.748], [4.34, 4.592, -9.748], [6.506, 3.074, -9.752], [2.17, 3.074, -9.752], [6.512, 9.228, -9.748], [2.176, 9.228, -9.748], [4.341, 12.261, -7.596], [8.673, 6.136, -7.588], [4.337, 6.136, -7.588], [8.677, 12.261, -7.596], [6.51, 1.528, -7.591], [2.174, 1.528, -7.591], [2.17, 7.668, -7.593], [6.506, 7.668, -7.593], [0.0, 10.731, -5.42], [0.0, 4.599, -5.42], [4.336, 10.731, -5.42], [4.336, 4.599, -5.42], [2.168, 3.066, -5.42], [2.168, 9.198, -5.42], [6.504, 3.066, -5.42], [6.504, 9.198, -5.42], [2.168, 1.533, -3.252], [2.168, 7.665, -3.252], [6.504, 1.533, -3.252], [6.504, 7.665, -3.252], [4.336, 6.132, -3.252], [4.336, 0.0, -3.252], [0.0, 6.132, -3.252], [0.0, 0.0, -3.252], [4.336, 4.599, -1.084], [4.336, 10.731, -1.084], [0.0, 4.599, -1.084], [0.0, 10.731, -1.084], [6.504, 9.198, -1.084], [6.504, 3.066, -1.084], [2.168, 9.198, -1.084], [2.168, 3.066, -1.084], [6.504, 7.665, 1.084], [6.504, 1.533, 1.084], [2.168, 7.665, 1.084], [2.168, 1.533, 1.084], [0.0, 0.0, 1.084], [0.0, 6.132, 1.084], [4.336, 0.0, 1.084], [4.336, 6.132, 1.084], [0.0, 10.731, 3.252], [0.0, 4.599, 3.252], [4.336, 10.731, 3.252], [4.336, 4.599, 3.252], [2.168, 3.066, 3.252], [2.168, 9.198, 3.252], [6.504, 3.066, 3.252], [6.504, 9.198, 3.252], [2.168, 1.533, 5.42], [2.168, 7.665, 5.42], [6.504, 1.533, 5.42], [6.504, 7.665, 5.42], [4.336, 6.132, 5.42], [4.336, 0.0, 5.42], [0.0, 6.132, 5.42], [0.0, 0.0, 5.42], [6.5, 3.073, 7.581], [2.164, 3.073, 7.581], [4.331, 10.736, 7.592], [8.667, 10.736, 7.592], [8.668, 4.604, 7.593], [4.332, 4.604, 7.593], [2.163, 9.2, 7.594], [6.499, 9.2, 7.594], [4.328, 12.273, 9.764], [8.664, 12.273, 9.764], [6.496, 1.545, 9.749], [2.16, 1.545, 9.749], [4.329, 6.142, 9.763], [8.665, 6.142, 9.763], [2.162, 7.67, 9.769], [6.499, 7.67, 9.769], [2.15, 3.124, 11.885], [6.486, 3.124, 11.885], [4.338, 10.725, 11.923], [0.002, 10.725, 11.923], [2.167, 9.208, 11.94], [6.503, 9.208, 11.94], [8.653, 4.642, 11.955], [4.317, 4.642, 11.955], [2.17, 1.481, 13.965], [6.506, 1.481, 13.965], [2.143, 7.69, 14.124], [6.479, 7.69, 14.124], [8.665, 12.248, 14.089], [4.329, 12.248, 14.089], [-0.018, 6.173, 14.139], [4.318, 6.173, 14.139], [8.608, 10.922, 16.381], [4.272, 10.922, 16.381], [0.071, 4.74, 16.355], [4.407, 4.74, 16.355], [6.561, 2.989, 16.34], [2.225, 2.989, 16.34], [2.106, 9.03, 16.685], [6.442, 9.03, 16.685], [4.243, 8.194, 18.786], [-0.093, 8.194, 18.786], [7.74, 11.552, 19.085], [3.404, 11.552, 19.085], [1.997, 1.814, 18.927], [6.333, 1.814, 18.927], [5.06, 5.407, 19.079], [0.724, 5.407, 19.079], [1.194, 10.378, 20.783], [2.299, 7.536, 21.065], [5.53, 10.378, 20.783], [0.079, 1.5, 21.088], [2.98, 4.173, 20.627], [6.635, 7.536, 21.065], [4.415, 1.5, 21.088], [7.316, 4.173, 20.627], [6.656, 12.616, 22.895], [7.926, 9.803, 23.136], [2.32, 12.616, 22.895], [5.681, 3.652, 23.16], [0.142, 6.459, 22.896], [3.59, 9.803, 23.136], [1.345, 3.652, 23.16], [4.478, 6.459, 22.896], [1.393, 8.696, 24.907], [2.487, 5.918, 25.06], [5.73, 8.696, 24.907], [0.391, 12.174, 25.108], [3.564, 2.725, 25.119], [6.824, 5.918, 25.06], [4.728, 12.174, 25.108], [7.9, 2.725, 25.119], [6.98, 10.824, 26.645], [-0.061, 8.47, 27.564], [2.644, 10.824, 26.645], [5.85, 2.095, 27.339], [0.286, 5.088, 27.112], [4.275, 8.47, 27.564], [1.514, 2.095, 27.339], [4.622, 5.088, 27.112]]}}, {"contact_face": "(110)", "contact_strains_percent": [4.0, -3.5], "area_angstrom2": 106.4, "formula": "Ga56Sb56Sn64", "electron_barrier_eV": 0.44, "hole_barrier_eV": 0.1, "interface_energy_J_per_m2": 0.34, "k_mesh": [4, 2, 1], "largest_force_eV_per_angstrom": 0.065, "relaxation_settled": true, "thickest_mixed_layer_angstrom": 0.0, "contact_atoms": 64, "contact_atoms_over_3.6_angstrom_from_the_semiconductors": 48, "structure_from_the_learned_potential": {"lattice_angstrom": [[-8.672, 0.0, 0.0], [-4.336, -12.264, 0.0], [2.739, 3.744, 48.474]], "species": ["Sn", "Sn", "Sn", "Sn", "Sn", "Sn", "Sn", "Sn", "Sn", "Sn", "Sn", "Sn", "Sn", "Sn", "Sn", "Sn", "Ga", "Ga", "Sb", "Sb", "Ga", "Sb", "Ga", "Sb", "Sb", "Sb", "Ga", "Ga", "Sb", "Ga", "Ga", "Sb", "Ga", "Sb", "Sb", "Ga", "Ga", "Sb", "Sb", "Ga", "Sb", "Sb", "Ga", "Ga", "Ga", "Sb", "Ga", "Sb", "Sb", "Sb", "Sb", "Sb", "Ga", "Ga", "Ga", "Ga", "Sb", "Sb", "Sb", "Sb", "Ga", "Ga", "Ga", "Ga", "Sb", "Sb", "Sb", "Sb", "Ga", "Ga", "Ga", "Ga", "Sb", "Sb", "Sb", "Sb", "Ga", "Ga", "Ga", "Ga", "Sb", "Sb", "Sb", "Sb", "Ga", "Ga", "Ga", "Ga", "Sb", "Sb", "Sb", "Sb", "Ga", "Ga", "Ga", "Ga", "Ga", "Sb", "Ga", "Sb", "Ga", "Sb", "Ga", "Sb", "Sb", "Ga", "Ga", "Sb", "Ga", "Ga", "Sb", "Sb", "Ga", "Sb", "Ga", "Ga", "Sb", "Ga", "Sb", "Sb", "Sb", "Sb", "Ga", "Ga", "Sb", "Sb", "Ga", "Ga", "Sn", "Sn", "Sn", "Sn", "Sn", "Sn", "Sn", "Sn", "Sn", "Sn", "Sn", "Sn", "Sn", "Sn", "Sn", "Sn", "Sn", "Sn", "Sn", "Sn", "Sn", "Sn", "Sn", "Sn", "Sn", "Sn", "Sn", "Sn", "Sn", "Sn", "Sn", "Sn", "Sn", "Sn", "Sn", "Sn", "Sn", "Sn", "Sn", "Sn", "Sn", "Sn", "Sn", "Sn", "Sn", "Sn", "Sn", "Sn"], "cartesian_positions_angstrom": [[-9.14, -10.204, -19.287], [-2.919, -4.039, -19.233], [-2.383, 0.204, -19.202], [-8.001, -7.164, -19.158], [-3.293, -9.057, -19.213], [-8.196, -1.228, -19.124], [-5.642, -2.835, -18.635], [-5.729, -8.418, -17.932], [-4.429, -0.339, -16.826], [-10.721, -10.444, -16.616], [-8.54, -0.02, -16.485], [-4.579, -6.324, -16.326], [-8.7, -6.113, -16.574], [-2.348, -4.588, -16.475], [-6.546, -4.322, -16.326], [-6.533, -10.686, -16.306], [-10.764, -9.191, -14.225], [-2.232, -3.077, -14.238], [-8.608, -7.644, -14.129], [-8.671, -1.584, -14.092], [-6.46, -3.041, -14.048], [-4.337, -1.475, -14.121], [-6.502, -9.277, -14.04], [-4.326, -7.763, -13.93], [-10.827, -10.719, -12.011], [-2.157, -4.569, -11.997], [-8.674, 0.016, -11.955], [-8.656, -6.098, -11.954], [-6.478, -4.59, -11.905], [-4.309, -6.114, -11.859], [-8.675, -12.26, -11.917], [-6.517, -10.744, -11.858], [-10.831, -9.211, -9.801], [-8.658, -1.52, -9.777], [-8.676, -7.65, -9.784], [-2.154, -3.058, -9.796], [-6.502, -3.07, -9.739], [-4.318, -7.664, -9.72], [-4.336, -1.54, -9.76], [-6.501, -9.175, -9.724], [-10.833, -10.726, -7.609], [-2.161, -4.582, -7.608], [-8.679, -6.135, -7.594], [-8.665, 0.001, -7.593], [-4.334, -0.002, -7.591], [-6.505, -4.606, -7.581], [-4.322, -6.119, -7.571], [-6.502, -10.733, -7.58], [-8.672, -7.665, -5.42], [-4.336, -7.665, -5.42], [-4.336, -1.533, -5.42], [-8.672, -1.533, -5.42], [-6.504, -3.066, -5.42], [-2.168, -3.066, -5.42], [-6.504, -9.198, -5.42], [-10.84, -9.198, -5.42], [-6.504, -4.599, -3.252], [-2.168, -4.599, -3.252], [-6.504, -10.731, -3.252], [-10.84, -10.731, -3.252], [-4.336, 0.0, -3.252], [0.0, 0.0, -3.252], [-4.336, -6.132, -3.252], [-8.672, -6.132, -3.252], [-4.336, -1.533, -1.084], [-8.672, -1.533, -1.084], [-4.336, -7.665, -1.084], [-8.672, -7.665, -1.084], [-6.504, -9.198, -1.084], [-10.84, -9.198, -1.084], [-2.168, -3.066, -1.084], [-6.504, -3.066, -1.084], [-6.504, -10.731, 1.084], [-10.84, -10.731, 1.084], [-2.168, -4.599, 1.084], [-6.504, -4.599, 1.084], [-4.336, -6.132, 1.084], [-8.672, -6.132, 1.084], [0.0, 0.0, 1.084], [-4.336, 0.0, 1.084], [-4.336, -7.665, 3.252], [-8.672, -7.665, 3.252], [-8.672, -1.533, 3.252], [-4.336, -1.533, 3.252], [-2.168, -3.066, 3.252], [-6.504, -3.066, 3.252], [-10.84, -9.198, 3.252], [-6.504, -9.198, 3.252], [-2.168, -4.599, 5.42], [-6.504, -4.599, 5.42], [-10.84, -10.731, 5.42], [-6.504, -10.731, 5.42], [0.0, 0.0, 5.42], [-4.336, 0.0, 5.42], [-8.672, -6.132, 5.42], [-4.336, -6.132, 5.42], [-2.171, -3.066, 7.583], [-8.671, -7.665, 7.592], [-10.841, -9.196, 7.584], [-4.342, -7.668, 7.588], [-6.506, -3.067, 7.589], [-8.675, -1.533, 7.596], [-6.508, -9.206, 7.595], [-4.337, -1.532, 7.598], [-2.173, -4.605, 9.746], [-8.671, -6.133, 9.763], [-4.344, -6.14, 9.759], [-10.842, -10.74, 9.745], [-8.674, -0.002, 9.769], [-4.341, -0.012, 9.782], [-6.508, -10.74, 9.774], [-6.507, -4.592, 9.769], [-2.161, -3.036, 11.879], [-8.672, -7.69, 11.925], [-10.84, -9.209, 11.906], [-6.53, -3.037, 11.929], [-4.331, -7.666, 11.934], [-6.498, -9.2, 11.94], [-8.69, -1.499, 11.965], [-4.338, -1.528, 11.974], [-2.133, -4.603, 14.006], [-10.84, -10.8, 14.041], [-8.714, -6.227, 14.13], [-4.325, -6.086, 14.066], [-6.563, -4.658, 14.035], [-6.522, -10.723, 14.134], [-4.315, -0.057, 14.214], [-8.705, -0.013, 14.187], [-1.92, -3.295, 16.551], [-4.296, -7.403, 16.329], [-4.21, -1.617, 16.404], [-8.821, -7.558, 16.478], [-6.468, -9.149, 16.55], [-10.969, -9.376, 16.483], [-6.51, -3.205, 16.479], [-8.545, -1.244, 16.544], [-9.731, -5.48, 18.361], [-11.66, -11.362, 18.465], [-4.156, -5.975, 18.814], [-4.882, -0.67, 19.039], [-6.852, -4.747, 18.866], [-5.783, -10.249, 19.134], [-1.673, -0.986, 19.087], [-8.558, -8.729, 19.515], [-4.41, -8.072, 20.805], [-7.874, -11.387, 21.162], [-3.268, -3.315, 20.485], [-10.786, -9.925, 21.114], [-6.222, -2.648, 20.783], [-7.147, -6.912, 21.362], [-8.725, -1.18, 21.503], [-9.877, -5.325, 21.38], [-2.671, -1.854, 23.124], [-5.795, -4.713, 23.039], [-6.392, -9.545, 23.142], [-8.548, -3.536, 23.355], [-9.342, -8.16, 23.195], [-5.404, -0.407, 23.353], [-3.321, -6.49, 23.177], [-12.497, -11.22, 23.282], [-5.396, -7.586, 25.14], [-8.595, -10.57, 25.19], [-4.854, -2.852, 25.292], [-11.422, -9.364, 25.473], [-7.73, -1.438, 25.405], [-8.185, -6.301, 25.284], [-1.825, -0.115, 25.493], [-10.817, -4.401, 25.163], [-3.964, -1.191, 27.718], [-7.21, -4.104, 27.154], [-7.615, -8.68, 27.401], [-1.195, -2.57, 27.631], [-10.352, -7.263, 27.43], [-10.831, -11.808, 27.502], [-4.244, -5.685, 27.06], [-5.042, -10.233, 27.272]]}, "structure_relaxed_in_r2scan": {"lattice_angstrom": [[-8.672, 0.0, 0.0], [-4.336, -12.264, 0.0], [2.864, 3.775, 48.559]], "species": ["Sn", "Sn", "Sn", "Sn", "Sn", "Sn", "Sn", "Sn", "Sn", "Sn", "Sn", "Sn", "Sn", "Sn", "Sn", "Sn", "Ga", "Ga", "Sb", "Sb", "Ga", "Sb", "Ga", "Sb", "Sb", "Sb", "Ga", "Ga", "Sb", "Ga", "Ga", "Sb", "Ga", "Sb", "Sb", "Ga", "Ga", "Sb", "Sb", "Ga", "Sb", "Sb", "Ga", "Ga", "Ga", "Sb", "Ga", "Sb", "Sb", "Sb", "Sb", "Sb", "Ga", "Ga", "Ga", "Ga", "Sb", "Sb", "Sb", "Sb", "Ga", "Ga", "Ga", "Ga", "Sb", "Sb", "Sb", "Sb", "Ga", "Ga", "Ga", "Ga", "Sb", "Sb", "Sb", "Sb", "Ga", "Ga", "Ga", "Ga", "Sb", "Sb", "Sb", "Sb", "Ga", "Ga", "Ga", "Ga", "Sb", "Sb", "Sb", "Sb", "Ga", "Ga", "Ga", "Ga", "Ga", "Sb", "Ga", "Sb", "Ga", "Sb", "Ga", "Sb", "Sb", "Ga", "Ga", "Sb", "Ga", "Ga", "Sb", "Sb", "Ga", "Sb", "Ga", "Ga", "Sb", "Ga", "Sb", "Sb", "Sb", "Sb", "Ga", "Ga", "Sb", "Sb", "Ga", "Ga", "Sn", "Sn", "Sn", "Sn", "Sn", "Sn", "Sn", "Sn", "Sn", "Sn", "Sn", "Sn", "Sn", "Sn", "Sn", "Sn", "Sn", "Sn", "Sn", "Sn", "Sn", "Sn", "Sn", "Sn", "Sn", "Sn", "Sn", "Sn", "Sn", "Sn", "Sn", "Sn", "Sn", "Sn", "Sn", "Sn", "Sn", "Sn", "Sn", "Sn", "Sn", "Sn", "Sn", "Sn", "Sn", "Sn", "Sn", "Sn"], "cartesian_positions_angstrom": [[-9.067, -10.173, -19.291], [-2.899, -4.11, -19.236], [-2.333, 0.165, -19.275], [-8.044, -7.202, -19.103], [-3.293, -8.999, -19.218], [-8.114, -1.287, -19.163], [-5.703, -3.001, -18.67], [-5.77, -8.481, -17.916], [-4.474, -0.309, -16.838], [-10.747, -10.361, -16.622], [-8.5, -0.026, -16.531], [-4.562, -6.383, -16.34], [-8.68, -6.073, -16.537], [-2.375, -4.605, -16.445], [-6.482, -4.361, -16.262], [-6.547, -10.747, -16.276], [-10.778, -9.17, -14.205], [-2.252, -3.052, -14.237], [-8.615, -7.633, -14.118], [-8.676, -1.575, -14.117], [-6.455, -3.016, -14.029], [-4.349, -1.436, -14.112], [-6.52, -9.279, -14.033], [-4.342, -7.763, -13.915], [-10.827, -10.72, -12.011], [-2.166, -4.562, -12.006], [-8.68, 0.024, -11.972], [-8.665, -6.088, -11.945], [-6.49, -4.582, -11.9], [-4.322, -6.102, -11.858], [-8.674, -12.254, -11.896], [-6.521, -10.735, -11.846], [-10.839, -9.209, -9.804], [-8.661, -1.516, -9.787], [-8.683, -7.65, -9.782], [-2.156, -3.055, -9.801], [-6.507, -3.065, -9.735], [-4.32, -7.655, -9.719], [-4.338, -1.542, -9.751], [-6.502, -9.165, -9.721], [-10.836, -10.726, -7.608], [-2.16, -4.579, -7.609], [-8.682, -6.134, -7.595], [-8.668, 0.001, -7.599], [-4.335, 0.0, -7.589], [-6.509, -4.605, -7.578], [-4.324, -6.115, -7.569], [-6.504, -10.729, -7.579], [-8.672, -7.665, -5.42], [-4.336, -7.665, -5.42], [-4.336, -1.533, -5.42], [-8.672, -1.533, -5.42], [-6.504, -3.066, -5.42], [-2.168, -3.066, -5.42], [-6.504, -9.198, -5.42], [-10.84, -9.198, -5.42], [-6.504, -4.599, -3.252], [-2.168, -4.599, -3.252], [-6.504, -10.731, -3.252], [-10.84, -10.731, -3.252], [-4.336, 0.0, -3.252], [0.0, 0.0, -3.252], [-4.336, -6.132, -3.252], [-8.672, -6.132, -3.252], [-4.336, -1.533, -1.084], [-8.672, -1.533, -1.084], [-4.336, -7.665, -1.084], [-8.672, -7.665, -1.084], [-6.504, -9.198, -1.084], [-10.84, -9.198, -1.084], [-2.168, -3.066, -1.084], [-6.504, -3.066, -1.084], [-6.504, -10.731, 1.084], [-10.84, -10.731, 1.084], [-2.168, -4.599, 1.084], [-6.504, -4.599, 1.084], [-4.336, -6.132, 1.084], [-8.672, -6.132, 1.084], [0.0, 0.0, 1.084], [-4.336, 0.0, 1.084], [-4.336, -7.665, 3.252], [-8.672, -7.665, 3.252], [-8.672, -1.533, 3.252], [-4.336, -1.533, 3.252], [-2.168, -3.066, 3.252], [-6.504, -3.066, 3.252], [-10.84, -9.198, 3.252], [-6.504, -9.198, 3.252], [-2.168, -4.599, 5.42], [-6.504, -4.599, 5.42], [-10.84, -10.731, 5.42], [-6.504, -10.731, 5.42], [0.0, 0.0, 5.42], [-4.336, 0.0, 5.42], [-8.672, -6.132, 5.42], [-4.336, -6.132, 5.42], [-2.174, -3.064, 7.58], [-8.675, -7.663, 7.59], [-10.844, -9.194, 7.583], [-4.346, -7.667, 7.586], [-6.508, -3.067, 7.589], [-8.677, -1.533, 7.595], [-6.512, -9.204, 7.595], [-4.341, -1.53, 7.598], [-2.18, -4.607, 9.736], [-8.677, -6.129, 9.76], [-4.35, -6.142, 9.759], [-10.849, -10.739, 9.741], [-8.681, 0.002, 9.765], [-4.346, -0.009, 9.782], [-6.514, -10.738, 9.771], [-6.512, -4.591, 9.765], [-2.165, -3.036, 11.864], [-8.685, -7.691, 11.912], [-10.848, -9.211, 11.901], [-6.538, -3.032, 11.923], [-4.339, -7.67, 11.93], [-6.513, -9.195, 11.936], [-8.697, -1.495, 11.959], [-4.342, -1.531, 11.97], [-2.14, -4.605, 13.985], [-10.851, -10.807, 14.03], [-8.729, -6.239, 14.118], [-4.338, -6.081, 14.055], [-6.582, -4.666, 14.012], [-6.544, -10.722, 14.124], [-4.331, -0.069, 14.212], [-8.723, -0.014, 14.184], [-1.909, -3.292, 16.519], [-4.319, -7.425, 16.29], [-4.228, -1.643, 16.39], [-8.853, -7.554, 16.471], [-6.502, -9.142, 16.524], [-10.986, -9.378, 16.458], [-6.531, -3.248, 16.465], [-8.526, -1.24, 16.545], [-9.79, -5.483, 18.342], [-11.696, -11.34, 18.444], [-4.158, -5.969, 18.761], [-4.912, -0.619, 19.014], [-6.902, -4.825, 18.832], [-5.806, -10.303, 19.084], [-1.727, -0.992, 19.048], [-8.562, -8.849, 19.608], [-4.497, -8.123, 20.711], [-7.956, -11.462, 21.286], [-3.334, -3.272, 20.483], [-10.852, -9.919, 21.231], [-6.326, -2.64, 20.658], [-7.241, -6.815, 21.329], [-8.761, -1.111, 21.486], [-9.897, -5.211, 21.367], [-2.663, -1.884, 23.119], [-5.801, -4.616, 22.939], [-6.369, -9.442, 23.034], [-8.558, -3.457, 23.386], [-9.353, -8.09, 23.226], [-5.438, -0.274, 23.517], [-3.366, -6.405, 23.045], [-12.528, -11.25, 23.391], [-5.233, -7.626, 25.07], [-8.473, -10.401, 25.14], [-4.784, -2.825, 25.27], [-11.398, -9.409, 25.679], [-7.716, -1.516, 25.528], [-8.111, -6.275, 25.321], [-1.786, -0.069, 25.486], [-10.76, -4.531, 25.142], [-3.893, -1.252, 27.778], [-7.081, -4.111, 27.208], [-7.52, -8.572, 27.444], [-1.137, -2.547, 27.689], [-10.273, -7.167, 27.457], [-10.754, -11.852, 27.574], [-4.212, -5.689, 26.996], [-5.061, -10.301, 27.452]]}}], "notes_on_the_results": {"notes": ["in cell 1 the thin contact has sheared, changed its structure or lost its order, as most atoms in its middle have left its crystal's sites, and the interface energy includes what that gained", "the calculated gap is 0.2 to 0.4 eV narrower than the measured one"]}, "run_times": ["structure search with the learned potential PET-MAD, 5 runs (86 to 176 atoms): 504 to 881 s each on 16 vCPUs (AMD EPYC, Intel Xeon).", "r²SCAN relaxation in our DFT code, 2 runs (114 to 120 atoms): 169 to 716 s each on 16 vCPUs (AMD EPYC).", "r²SCAN single point in our DFT code (114 atoms): 535 s on 16 vCPUs (AMD EPYC).", "r²SCAN single point in our DFT code (120 atoms): 112 s on 16 vCPUs (AMD EPYC).", "r²SCAN relaxation in our DFT code, 2 runs (168 to 176 atoms): 403 to 406 s each on 60 vCPUs (Intel Xeon).", "r²SCAN single point in our DFT code, 2 runs (168 to 176 atoms): 182 to 232 s each on 60 vCPUs (AMD EPYC)."]}